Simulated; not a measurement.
{"formula": "MgTiIrAl", "space_group": "F-43m", "property": "surface energy and band edges", "of": {"face": "(1 1 1)", "terminations": ["half a plane of Mg, with Al at 0.90 Å beneath it as cut", "half a plane of Mg, with Ti at 0.90 Å beneath it as cut"]}, "method": {"name": "r²SCAN on a slab, with HSE06 for the band edges that are marked so", "program": "dft", "known_error": "In our tests on ten faces, ionisation energies were on average 0.4 eV off in HSE06 and 0.8 in r²SCAN, and up to 1.1 and 1.7 too low (MgO), and seven faces' affinities 0.3 and 0.4 eV off on average, and up to 0.9 and 1.2; the surface energy is untested."}, "notes": ["The band edges given are the crystal's own.", "The surface stress is rough: in our test on one face of a metal, it went from 0.8 to 1.9 N/m with the mesh and the thickness.", "The cut leaves half of one plane on each side, and a face that ends in a whole plane can have very different values.", "The cut breaks 17.9 Mg–Ir (3.11 Å), 17.9 Ti–Al (3.11 Å), 12.0 Mg–Al (2.69 Å), 12.0 Mg–Ti (2.69 Å), 6.0 Ir–Al (2.69 Å) and 6.0 Ti–Ir (2.69 Å) bonds per nm², for the two new faces together.", "The slab's two sides differ, so its energy and stress are their means, and any pair of numbers is in the order of the terminations.", "The slab is bare and stoichiometric. A learned potential (PET-OMat) chose its cut and starting positions, from which r²SCAN relaxed it, with its middle held. A reconstruction may have been missed.", "The values leave out spin–orbit coupling.", "The remaining notes are on the crystal's structure and ground state.", "In an intermetallic compound, boride, carbide or silicide of a transition metal, the gap in r²SCAN can be too wide as well as too narrow."], "caution": "Some of these results are doubtful; see the notes after them.", "values": {"mean_surface_energy_J_per_m2": 1.92, "ionisation_energy_eV": [3.39, 3.77], "electron_affinity_eV": [2.28, 2.66], "ionisation_energy_hse06_eV": [3.59, 3.69], "electron_affinity_hse06_eV": [1.97, 2.07], "work_function_eV": [3.18, 3.56], "mean_tensile_surface_stress_averaged_over_directions_N_per_m": 2.9, "outer_atoms_move_out_from_slab_middle_A": [{"Mg": -0.01}, {"Mg": 0.07}]}, "structure": {"cell": {"a": 6.215}, "sites": [["Mg", "4a", 0, 0, 0], ["Ti", "4c", 0.25, 0.25, 0.25], ["Ir", "4b", 0.5, 0.5, 0.5], ["Al", "4d", 0.75, 0.75, 0.75]], "relaxed_in": "r²SCAN", "starting_structure": "a calculated one from the Open Quantum Materials Database", "slab": {"atoms": 48, "thickness_A": 21.5, "surface_cell": {"a": 4.39, "b": 7.61, "gamma": 90.0}}}, "ground_state": {"method": "r²SCAN", "program": "dft", "energy_above_hull_meV_per_atom": 7, "magnetic_order": "none"}, "notes_on_the_results": {"notes": ["The slab has no gap, because its faces have states of their own or charge passes between them. Moments or a larger reconstruction could open a gap and lower the energy.", "The band edges in HSE06 rest on its gap for the crystal, of 1.62 eV. In our tests on eight semiconductors of Ru or Ir, HSE06's gaps were 0.3 eV wider than measured on average, and r²SCAN's were the nearer in six.", "HSE06 was run on a mesh that is coarse for a slab with no gap, so its band edges are less sure.", "Another cut of this face gives 2.0 J/m², as the mean of its two sides."]}, "run_times": {"this_property": ["The learned potential PET-OMat, first guess at the structure, which DFT may not use (4 atoms): 13 s on 4 vCPUs (AMD EPYC).", "The learned potential PET-OMat, screening and relaxations of candidate slabs, 3 runs (at most 128 atoms): from 29 s (1 face) to 1.7 min (8 faces) on 16 vCPUs (AMD EPYC), summing to 3.0 min.", "r²SCAN relaxation in a fixed cell, 16 runs (cell with vacuum): from 14 s (16 atoms, 81 k-points, 3 steps) to 2.2 min (56 atoms, 45 k-points, 6 steps) on 16 vCPUs (AMD EPYC), summing to 14 min.", "r²SCAN relaxation in a fixed cell, 2 runs (16 k-points, cell with vacuum): 18 s (16 atoms, 6 steps) and 31 s (20 atoms, 5 steps) on 4 vCPUs (AMD EPYC).", "r²SCAN single point, 21 runs: from 17 s (40 atoms, 15 k-points, cell with vacuum) to 1.9 min (56 atoms, 91 k-points, cell with vacuum) on 16 vCPUs (AMD EPYC), summing to 18 min.", "r²SCAN single point, 15 runs: from 8 s (4 atoms, 175 k-points) to 62 s (4 atoms, 3,510 k-points) on 4 vCPUs (AMD EPYC), summing to 6.8 min.", "HSE06 single point with band energies (4 atoms, 6×6×6 k-mesh, bands at 2 k-points): 11 s on 16 vCPUs (AMD EPYC).", "r²SCAN single point with band energies, 2 runs (4 atoms, bands at 1 k-point): 6 s (6×6×6 k-mesh) and 6 s (5×5×5 k-mesh) on 4 vCPUs (AMD EPYC).", "HSE06 single point, 6 runs (cell with vacuum): from 30 s (16 atoms, 25 k-points) to 3.4 min (40 atoms, 16 k-points) on 16 vCPUs (AMD EPYC), summing to 10 min.", "Together these used 13 vCPU-hours.", "These runs were for 6 cuts of its faces together."]}}